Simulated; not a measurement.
{"formula": "Ta4Ir5Sb5", "space_group": "I-4", "property": "Seebeck coefficient against doping and temperature", "of": {"carriers": "holes"}, "method": {"name": "Boltzmann equation at a constant relaxation time, on r²SCAN's bands with spin–orbit coupling", "program": "The DFT code and BoltzTraP2 26.3.1", "known_error": "In our only tests with gaps over 1 eV in r²SCAN, on three oxides and TiCoSb, whose gaps reach 2.2 eV, it fell short of all 14 measured coefficients, typically by a third."}, "notes": ["BoltzTraP2 interpolated the bands from 272 k-points that symmetry leaves distinct, and misses further points near the edges by about 1 meV.", "In an intermetallic compound of a transition metal, HSE06 can make the gap far too wide.", "Each mass is that of one parabolic band with as many holes and the same conductivity or Seebeck coefficient. Those are of the holes alone, and count the undoped crystal's own among them.", "The values without an axis are for grains of all orientations side by side.", "While one sign of carrier conducts, the coefficient depends on how the relaxation time changes with energy, and not on its length. The second set of values has scattering in proportion to the density of states, which in doped crystals missed measurements by more, nearly always falling short, and sometimes had the wrong sign.", "The highest power factor is sought among the dopings of 10¹⁷ to 10²¹ per cm³ that give the coefficient the carriers' own sign, and leave the Fermi level within 0.5 eV of the gap.", "Doping only moves the Fermi level in the static crystal's bands, which is crude at 10²¹ per cm³. Phonon drag and polarons are left out, and whether the crystal can be so doped or so heated isn't calculated."], "caution": "Some of these results are doubtful; see the notes after them.", "structure": {"cell": {"a": 9.732, "c": 6.221}, "sites": [["Ta", "8g", 0.0974, 0.1983, 0.2538], ["Ir", "2a", 0, 0, 0], ["Ir", "8g", 0.1089, 0.715, 0.4758], ["Sb", "2c", 0, 0.5, 0.25], ["Sb", "8g", 0.089, 0.2185, 0.7572]], "relaxed_in": "r²SCAN", "starting_structure": "a calculated one from the Open Quantum Materials Database"}, "values": {"net_doping_per_cm3": [1e+18, 1e+19, 1e+20, 1e+21], "seebeck_coefficient_microvolt_per_K": {"300 K": [621, 423, 230, 66], "600 K": [704, 506, 310, 128], "900 K": [456, 552, 358, 169]}, "seebeck_coefficient_with_scattering_by_density_of_states_microvolt_per_K": {"300 K": [562, 364, 175, 29], "600 K": [649, 451, 255, 76], "900 K": [18, 488, 305, 117]}, "seebeck_coefficient_by_axis_microvolt_per_K": {"a": {"300 K": [616, 418, 223, 51], "600 K": [692, 494, 297, 114], "900 K": [444, 538, 345, 156]}, "c": {"300 K": [627, 429, 237, 81], "600 K": [717, 519, 323, 141], "900 K": [468, 564, 371, 181]}}, "conductivity_over_relaxation_time_1e18_per_ohm_m_s": {"300 K": [0.025, 0.25, 2.4, 17], "600 K": [0.018, 0.18, 1.7, 14], "900 K": [0.018, 0.13, 1.3, 11]}, "conductivity_over_relaxation_time_by_axis_1e18_per_ohm_m_s": {"a": {"300 K": [0.021, 0.21, 2.0, 12], "600 K": [0.013, 0.13, 1.3, 9.6], "900 K": [0.013, 0.094, 0.92, 7.4]}, "c": {"300 K": [0.034, 0.34, 3.3, 26], "600 K": [0.026, 0.26, 2.6, 22], "900 K": [0.028, 0.21, 2.0, 18]}}, "undoped_seebeck_coefficient_microvolt_per_K": {"600 K": -351, "900 K": -274}, "undoped_seebeck_coefficient_with_scattering_by_density_of_states_microvolt_per_K": {"600 K": -778, "900 K": -536}, "undoped_seebeck_coefficient_by_axis_microvolt_per_K": {"a": {"600 K": -340, "900 K": -276}, "c": {"600 K": -361, "900 K": -272}}, "undoped_conductivity_over_relaxation_time_1e18_per_ohm_m_s": {"600 K": 0.00025, "900 K": 0.015}, "undoped_conductivity_over_relaxation_time_by_axis_1e18_per_ohm_m_s": {"a": {"600 K": 0.00019, "900 K": 0.011}, "c": {"600 K": 0.00037, "900 K": 0.023}}, "undoped_carriers_of_each_sign_per_cm3": {"600 K": 4500000000000000.0, "900 K": 3.4e+17}, "fermi_level_below_the_valence_band_top_eV": {"300 K": [-0.13, -0.07, 0.0, 0.1], "600 K": [-0.31, -0.19, -0.07, 0.08], "900 K": [-0.52, -0.35, -0.17, 0.03]}, "conductivity_mass_in_electron_masses": {"300 K": [1.1, 1.1, 1.2, 1.7], "600 K": [1.6, 1.6, 1.6, 2.1], "900 K": [2.1, 2.2, 2.2, 2.6]}, "seebeck_mass_in_electron_masses": {"300 K": [2.7, 2.7, 2.7, 2.3], "600 K": [2.6, 2.6, 2.6, 2.5], "900 K": [2.5, 2.5, 2.5, 2.4]}, "highest_power_factor_over_relaxation_time_1e10_W_per_m_K2_s": {"300 K": 14, "600 K": 25, "900 K": 32}, "doping_at_that_power_factor_per_cm3": {"300 K": 2e+20, "600 K": 5e+20, "900 K": 9e+20}, "seebeck_coefficient_at_that_power_factor_microvolt_per_K": {"300 K": 166, "600 K": 176, "900 K": 181}, "gap_of_these_bands_eV": 1.11}, "ground_state": {"method": "r²SCAN", "program": "dft", "energy_above_hull_meV_per_atom": 0, "magnetic_order": "none"}, "notes_on_the_results": {"notes": ["The undoped crystal's own electrons and holes change the coefficient by 10 μV/K or more up to 10¹⁸ per cm³ at 900 K, and the second set's often at heavier doping and lower temperature too. Those values hang on the gap, and on giving electrons and holes the same relaxation time. HSE06 gives these bands a gap of 1.53 eV.", "The bands have a gap of 1.11 eV, against a gap of 1.13 eV without spin–orbit coupling.", "Within 0.3 eV of their top, the valence bands have maxima at the zone-boundary point k = (0.5, 0, 0.5) (4 valleys), at the zone-boundary point k = (0.5, 0, 0.5) (4 valleys, 0.17 eV lower), at the zone-boundary point k = (0.5, 0.5, 0.5) (2 valleys, in one spin–orbit branch, 0.21 eV lower), at Γ (one valley, in one spin–orbit branch, 0.23 eV lower) and further off at other points. Here k is in the reciprocal axes of the conventional cell. Valleys with a barrier of under 15 meV between them count as one. Where the coupling parts the spins, a valley that is named for a point may lie beside it.", "The undoped values hang on the gap, and the coefficient above all on the assumption that electrons and holes have the same relaxation time. At 600 K they hold only for a perfect crystal, since a real one's defects can outnumber so few carriers. At 600 K the coefficient can be tens of μV/K off, since the sums count no state over 18 kT from the Fermi level. At 300 K the gap is too wide for the sums to give them.", "The remaining notes are on the crystal's structure and ground state.", "Without spin–orbit coupling, a narrow gap in r²SCAN of a compound of Sb, Te, Hg or Tl can be too wide as well as too narrow."]}, "run_times": {"this_property": ["r²SCAN+SOC single point with band energies, 3 runs (14 atoms, 32 k-points): from 47 s (bands at 28 k-points) to 2.4 min (bands at 126 k-points) on 16 vCPUs, summing to 4.5 min.", "BoltzTraP2, band interpolation and Boltzmann transport (14 atoms, 30 bands, 272 irreducible k-points): 7 s on 4 vCPUs (Intel Xeon).", "BoltzTraP2, band interpolation and search for valleys (14 atoms, 30 bands, 272 irreducible k-points): 3 s on 4 vCPUs (Intel Xeon).", "Together these used 72 vCPU-minutes."]}}